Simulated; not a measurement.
{"formula": "Mg8Sn2Si", "space_group": "C2/m", "property": "optical response and colour of a metal", "method": {"name": "r²SCAN", "program": "dft", "known_error": "In our tests on 21 metals, its reflectance near 633 nm missed the measured one by 4 percentage points in the median, but by 19 to 28 in copper, TiN and AuAl₂, and in an earlier test by 38 in VN."}, "notes": ["The spectrum is that of independent particles, without local fields or spin–orbit coupling. The free electrons' damping isn't calculated, but taken as 0.1 eV. The transitions between bands are smeared by 0.1 eV, and their lifetimes, which would smooth peaks and dips, are left out.", "A reflectance is a flat surface's at normal incidence, and the colour is that of its mirror reflection in daylight. They and ε are means over polarisations. The film is free-standing and has that mean ε, and the sunlight is AM1.5G. The sphere is far smaller than the wavelength, and a value for a range is a mean over photon energy. The dip is the lowest clear local minimum from 390 to 750 nm, and its place is only rough.", "The lowest plasmon is taken as the first energy at which ε₁ rises through zero with an ε₂ under 2, or under 5 if that zero is sharp. The strongest peak of energy loss can lie far higher. Over 8 eV ε₁ often grazes zero, so the plasmon can be many eV wide, and another zero could have counted. Its energy hasn't been tested against measurement."], "values": {"unscreened_plasma_energy_of_free_electrons_eV": 4.87, "least_unscreened_plasma_energy_over_polarisations_eV": 3.52, "polarisation_of_plasmon_and_onset": "in the direction in which the crystal conducts best", "lowest_plasmon_eV": 12.49, "interband_onset_eV": null, "reflectance_percent": {"450 nm": 68, "550 nm": 61, "633 nm": 58, "650 nm": 58}, "permittivity_at_633_nm": {"ε1": 0.71, "ε2": 20}, "dip_in_reflectance": {"wavelength_nm": 650, "reflectance_percent": 58}, "interband_ε2": {"0.5 eV": 60, "0.75 eV": 40, "1 eV": 31, "1.25 eV": 29, "1.5 eV": 21, "2 eV": 20, "3 eV": 18, "5 eV": 2.7}, "colour_CIELAB": {"L*": 82, "a*": 0, "b*": -6, "C*": 6}, "sunlight_absorbed_by_an_opaque_piece_percent": 35, "daylight_through_a_10_nm_film_percent": 19, "width_of_hyperbolic_range_eV": 0.0, "absorption_of_a_small_sphere_in_water_um2_per_um3": {"400 to 700 nm": 10, "700 to 1350 nm": 4.7}, "mean_interband_ε2_from_800_to_2500_nm": 34}, "structure": {"cell": {"a": 18.618, "b": 4.502, "c": 6.133, "beta": 100.45}, "sites": [["Mg", "4i", 0.0893, 0, 0.4463], ["Mg", "4i", 0.1439, 0, 0.9883], ["Mg", "4i", 0.2795, 0, 0.7089], ["Mg", "4i", 0.4786, 0, 0.2402], ["Sn", "4i", 0.3226, 0, 0.279], ["Si", "2a", 0, 0, 0]], "relaxed_in": "r²SCAN", "starting_structure": "a calculated one from the Alexandria database"}, "ground_state": {"method": "r²SCAN", "program": "dft", "energy_above_hull_meV_per_atom": 146, "magnetic_order": "none"}, "notes_on_the_results": {"notes": ["The free electrons' plasma energy is 4.87 eV (6.3 at 49° from a, 4.3 at 39° from c and 3.5 along b). The plasmon is given for light polarised in the direction in which the crystal conducts best. With the transitions between bands, the lowest plasmon lies at 12.49 eV, where that polarisation's ε₁ rises through zero and ε₂, with the free electrons' part, is 0.12.", "Up to 8 eV, the mean ε₂ of the transitions between bands has a local peak of 28 at 2.6 eV. For light polarised in the direction in which the crystal conducts best, the ε₂ of the transitions between bands is already over 1 at 0.3 eV, the lowest energy that is looked at, so no onset is given. A clear window, in which it stays under 1 just above the plasmon, is looked for only where the plasmon lies under 5 eV.", "At 633 nm, by axis, ε is −17 + 17i at 42° from c, 7.3 + 24i at 32° from a and 12 + 18i along b. Depending on the polarisation, the reflectance runs from 47 to 74%, a contrast of 28 points by the unrounded values.", "The absorption of a small sphere of it in water has no strong, clear peak between 0.5 and 5 eV, but rises to 112 μm² per μm³ by 5 eV. The sphere's plasmon needs ε₁ near −3.5 and a small ε₂.", "From 0.81 eV to 2.63 eV, ε₁ is negative for one polarisation and positive for another. But to count as hyperbolic it has to be larger in size than ε₂ in both, and no such range is 0.05 eV wide. Within that stretch it comes nearest at 2.32 eV, where ε is −14 + 14i at 46° from c and 18 + 25i along b."]}, "run_times": {"this_property": ["r²SCAN single point with independent-particle optics (11 atoms, 240 k-points, 120-point k-mesh for the optics, 129 bands, k·p interpolation between the k-points): 54 s on 16 vCPUs (Intel Xeon)."]}}